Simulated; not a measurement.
{"formula": "Fe2Co4Zn2C", "space_group": "I4/mmm", "property": "magnetic ground state among collinear orders", "method": {"name": "r²SCAN", "program": "dft", "known_error": "On metals of V to Ni other than oxides and halides in our tests, it told rightly whether a magnet has a net moment or is an antiferromagnet in 82 of 96, made strong magnets' net moments 14% too large on average, and gave moments to 13 of 22 that have no magnetic order. Its competing phases and elements may have used any of our builds. Put on one zero, their energies agreed within 0.13 meV per atom in nine of ten, but about one magnetic run in fifty ended in another state."}, "notes": ["The moments are spins alone, and a site's is that within a sphere whose radius is about 0.4 of its atom's shortest bond.", "The polarisation is averaged over about 0.1 eV.", "Moments that are too large can reverse the polarisation's sign, as they do in iron.", "r²SCAN puts the magnetic metals Cr, Fe and Co too low in energy beside many of their compounds, so one that has been made can seem unstable, most of all where that element is among its competing phases.", "In our tests r²SCAN made most magnetic metals' net moments too large, a few by over half. A weak moment can be several times too large, and even a large one may not be real."], "caution": "Some of these results are doubtful; see the notes after them.", "values": {"magnetic_order": "ferromagnetic", "kind_of_order_is_decided_in_this_method": true, "net_moment_μB_per_formula_unit": 10.1, "magnetisation_T": 1.19, "site_moments_μB": {"Fe": 2.57, "Co": 1.31, "Zn": -0.08, "C": -0.17}, "spin_polarisation_at_fermi_level_percent": 6, "list_of_orders": [{"order": "parallel spins", "energy_meV_per_magnetic_atom": 0}, {"order": "spins opposed in none of the Co–Fe pairs at 2.40 Å, all at 2.70 Å and none of the Co–Co pairs at 2.72 Å", "energy_meV_per_magnetic_atom": 38}, {"order": "spins opposed in none of the Co–Fe pairs at 2.40 Å, half at 2.70 Å and all of the Co–Co pairs at 2.72 Å", "energy_meV_per_magnetic_atom": 46}, {"order": "spins opposed in all of the Co–Fe pairs at 2.40 Å, none at 2.70 Å and none of the Co–Co pairs at 2.72 Å (0.9 μB on Co)", "energy_meV_per_magnetic_atom": 302}, {"order": "Co opposed to Fe (spins opposed in all of the Co–Fe pairs at 2.40 Å, all at 2.70 Å and none of the Co–Co pairs at 2.72 Å) (1.0 μB on Co)", "energy_meV_per_magnetic_atom": 328}]}, "structure": {"cell": {"a": 5.557, "c": 6.417}, "sites": [["Fe", "4e", 0, 0, 0.2956], ["Co", "8h", 0.2443, 0.2443, 0], ["Zn", "4d", 0, 0.5, 0.25], ["C", "2a", 0, 0, 0]], "relaxed_in": "r²SCAN", "starting_structure": "a calculated one from the Alexandria database"}, "ground_state": {"method": "r²SCAN", "program": "dft", "energy_above_hull_meV_per_atom": 147}, "notes_on_the_results": {"notes": ["By their coarse meshes of k-points, the list's energies can be several meV off.", "This is the lowest state found from 22 collinear starts. The list's distances and energies, per Fe or Co atom, are from rougher runs with fewer k-points, on the structure relaxed from parallel spins. With the two compared states relaxed and with the full k-points, the best other state lies 19.1 meV per Fe or Co atom higher. The list leaves out further states, from +62 up.", "The best other state, which lay at +38 meV per Fe or Co atom in the rougher runs, has relaxed into a structure that differs from the ground state's by a strain of up to 5.9% and shifts of up to 0.04 Å. A start with parallel spins that is relaxed from there reaches no clearly lower form."]}}